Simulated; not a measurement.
{"formula": "C16H13N3O4", "space_group": "P-1", "property": "orbital make-up of the electronic states", "method": {"name": "r²SCAN+rVV10, with Löwdin's projections of the states", "program": "our DFT code", "known_error": "In our tests on 61 crystals, our DFT code and VASP agreed within 0.05 eV on a centre and 1 point on a share nine times in ten, but another choice of orbitals often changes a share by 10 to 60% of itself, and typically moves a centre by 0.1 eV, or by 0.3 for an early metal's d and 0.7 for a metal's p."}, "notes": ["Our DFT code projects the states on free atoms' orbitals, made orthogonal by Löwdin's method, and our own script averages over energy, so counts and shares are approximate.", "A shell's centre is the mean energy of the middle 80% of its filled states, over all its element's atoms, and its marks are the means around their 10% and 90% points. Its count includes its share of the bonds, so a formally empty shell has one too.", "What a shell has below the lowest energy that is counted, as in the 2s bands of N, O and F, is left out, so its count can be short.", "Energies are from the valence-band top, and states are counted down to −12 eV. A shell may have gaps between its marks, so its centre is a mean and needn't be a level. Weight in a distant band can pull a mark far out, and the centre too.", "The shares of the highest filled and the lowest empty state are means over any states that are degenerate with them. Those within 0.3 eV can differ, since a flatter band nearby can outweigh that state.", "The rest of the states lies in shells that aren't named, such as most elements' outer s, or in no orbital, as between the atoms."], "caution": "The crystal's structure or ground state is in some doubt; see the notes after the results.", "values": {"filled_shells": {"C 2p": {"electrons_per_atom": 2.6, "centre_eV": -5.31, "lower_mark_eV": -9.5, "upper_mark_eV": -1.7}, "H 1s": {"electrons_per_atom": 0.6, "centre_eV": -5.9, "lower_mark_eV": -9.7, "upper_mark_eV": -3.1}, "O 2p": {"electrons_per_atom": 4.3, "centre_eV": -4.35, "lower_mark_eV": -8.7, "upper_mark_eV": -1.3}, "N 2p": {"electrons_per_atom": 3.1, "centre_eV": -5.54, "lower_mark_eV": -9.0, "upper_mark_eV": -1.6}}, "shares_within_0.3_eV_of_the_valence_band_top_percent": {"C 2p": 53, "N 2p": 38, "O 2p": 4, "H 1s": 3, "the rest": 2}, "shares_within_0.3_eV_of_the_conduction_band_bottom_percent": {"O 2p": 42, "C 2p": 30, "N 2p": 26, "the rest": 3}, "shares_of_the_highest_filled_state_percent": {"C 2p": 53, "N 2p": 37, "O 2p": 5, "H 1s": 3, "the rest": 3}, "shares_of_the_lowest_empty_state_percent": {"O 2p": 40, "C 2p": 32, "N 2p": 25, "the rest": 3}}, "structure": {"cell": {"a": 8.81, "b": 8.921, "c": 9.414, "alpha": 70.32, "beta": 75.85, "gamma": 75.57}, "sites": [["C", "2i", 0.0142, 0.2788, 0.4357], ["C", "2i", 0.0164, 0.0566, 0.7271], ["C", "2i", 0.076, 0.6547, 0.0539], ["C", "2i", 0.1015, 0.6959, 0.4404], ["C", "2i", 0.1029, 0.8074, 0.2946], ["C", "2i", 0.1329, 0.0352, 0.6023], ["C", "2i", 0.1337, 0.1421, 0.4559], ["C", "2i", 0.2087, 0.6343, 0.1186], ["C", "2i", 0.2304, 0.7763, 0.1607], ["C", "2i", 0.3118, 0.4884, 0.1463], ["C", "2i", 0.3267, 0.3197, 0.6701], ["C", "2i", 0.3596, 0.4522, 0.7208], ["C", "2i", 0.3944, 0.744, 0.1969], ["C", "2i", 0.3717, 0.1535, 0.7817], ["C", "2i", 0.4602, 0.8805, 0.1918], ["C", "2i", 0.4848, 0.5943, 0.2269], ["H", "2i", 0.011, 0.365, 0.3227], ["H", "2i", 0.0185, 0.9663, 0.8378], ["H", "2i", 0.1933, 0.5881, 0.4567], ["H", "2i", 0.2243, 0.1169, 0.3619], ["H", "2i", 0.2185, 0.8859, 0.0632], ["H", "2i", 0.2087, 0.3479, 0.0769], ["H", "2i", 0.2006, 0.3416, 0.6633], ["H", "2i", 0.2663, 0.4797, 0.8143], ["H", "2i", 0.2949, 0.1455, 0.8941], ["H", "2i", 0.3608, 0.5668, 0.6289], ["H", "2i", 0.3852, 0.2527, 0.1438], ["H", "2i", 0.3578, 0.0555, 0.7445], ["H", "2i", 0.3952, 0.3218, 0.5558], ["O", "2i", 0.2678, 0.8102, 0.7598], ["O", "2i", 0.3556, 0.8668, 0.5155], ["O", "2i", 0.3832, 0.0192, 0.1581], ["O", "2i", 0.441, 0.465, 0.2119], ["N", "2i", 0.0374, 0.321, 0.9989], ["N", "2i", 0.2605, 0.8939, 0.6274], ["N", "2i", 0.3039, 0.3557, 0.116]], "relaxed_in": "r²SCAN+rVV10", "starting_structure": "a measured one from the Crystallography Open Database"}, "ground_state": {"method": "r²SCAN+rVV10", "program": "our DFT code", "energy_above_hull_meV_per_atom": 327, "magnetic_order": "none"}, "notes_on_the_results": {"notes": ["The remaining notes are on the crystal's structure and ground state.", "Its volume ends 7% smaller than in the measured structure from which it began. The calculation leaves out thermal and zero-point expansion.", "In our tests on crystals of molecules, so narrow a gap in r²SCAN+rVV10 was typically 25 to 40% narrower than HSE06's, which may itself be too narrow."]}, "run_times": {"this_property": ["Our DFT code, r²SCAN+rVV10 single point with density of states (72 atoms, 3×3×3 k-mesh, 7×7×7 k-mesh for the density of states): 7.1 min on 16 vCPUs (Intel Xeon)."]}}